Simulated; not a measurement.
{"formula": "K2UPuO6", "space_group": "Fm-3m", "property": "orbital make-up of the electronic states", "method": {"name": "r²SCAN+U (U = 1 eV on uranium and 1 eV on Pu), with Löwdin's projections of the states", "program": "dft", "known_error": "We haven't tested it with a U on an f shell, and without a U another choice of orbitals often changes a share by 10 to 60% of itself, and typically moves a centre by 0.1 eV, or by 0.3 for an early metal's d and 0.7 for a metal's p."}, "notes": ["The DFT code projects the states on free atoms' orbitals, made orthogonal by Löwdin's method, and our own script averages over energy, so counts and shares are approximate.", "A shell's centre is the mean energy of the middle 80% of its filled states, over all its element's atoms, and its marks are the means around their 10% and 90% points. Its count includes its share of the bonds, so a formally empty shell has one too.", "What a shell has below the lowest energy that is counted, as in the 2s bands of N, O and F, is left out, so its count can be short.", "Energies are from the valence-band top, and states are counted down to −12 eV, or −17 for K 3p. A shell may have gaps between its marks, so its centre is a mean and needn't be a level. Weight in a distant band can pull a mark far out, and the centre too.", "The U lowers the filled states of the shell that it acts on and raises the empty ones, so these figures depend on its size.", "In reality the 5f states of U and Pu are much changed by spin–orbit coupling and by correlation, which are left out, so their figures are only a rough guide.", "The shares of the highest filled and the lowest empty state are means over any states that are degenerate with them. Those within 0.3 eV can differ, since a flatter band nearby can outweigh that state.", "The rest of the states lies in shells that aren't named, such as most elements' outer s, or in no orbital, as between the atoms. Most metals' empty p shells aren't projected on, so their neighbours' counts and shares take in part of that weight.", "The d shells of U and Pu are wide enough to take in part of the neighbours' states, so their weight in the filled states can be too high.", "The remaining notes are on the crystal's structure and ground state.", "In our tests on UO₂, CeO₂ and CeF₃, the gap in r²SCAN+U was about 1 to 3 eV too narrow (against the measured gaps in Chen and Kaltsoyannis, J. Phys. Chem. C 126, 11426, 2022; Lukens et al., Chemical Science, 2023; and Itoh et al., Journal of Luminescence, 2009).", "With spin–orbit coupling a gap in r²SCAN+U is usually too narrow, so it needn't be nearer the real one than the gap without.", "r²SCAN+U can choose the wrong magnetic order, or give one to a crystal that really has none."], "caution": "The crystal's structure or ground state is in some doubt; see the notes after the results.", "values": {"filled_shells": {"K 3p": {"electrons_per_atom": 6.0, "centre_eV": -12.73, "lower_mark_eV": -12.8, "upper_mark_eV": -12.7}, "U 6d": {"electrons_per_atom": 1.7, "centre_eV": -3.78, "lower_mark_eV": -4.5, "upper_mark_eV": -2.8}, "U 5f": {"electrons_per_atom": 2.4, "centre_eV": -2.62, "lower_mark_eV": -3.5, "upper_mark_eV": -1.2}, "Pu 6d": {"electrons_per_atom": 1.4, "centre_eV": -3.44, "lower_mark_eV": -4.5, "upper_mark_eV": -2.0}, "Pu 5f": {"electrons_per_atom": 4.8, "centre_eV": -1.39, "lower_mark_eV": -3.2, "upper_mark_eV": -0.2}, "O 2p": {"electrons_per_atom": 4.7, "centre_eV": -2.68, "lower_mark_eV": -4.2, "upper_mark_eV": -1.3}}, "shares_within_0.3_eV_of_the_valence_band_top_percent": {"Pu 5f": 61, "O 2p": 31, "U 5f": 4, "the rest": 4}, "shares_within_0.3_eV_of_the_conduction_band_bottom_percent": {"U 5f": 68, "Pu 5f": 29, "O 2p": 2, "the rest": 1}, "shares_of_the_highest_filled_state_percent": {"Pu 5f": 59, "O 2p": 31, "U 5f": 6, "the rest": 5}, "shares_of_the_lowest_empty_state_percent": {"Pu 5f": 80, "U 5f": 17, "the rest": 3}, "other_spins_edge_below_the_valence_band_top_eV": 0.94, "other_spins_edge_above_the_conduction_band_bottom_eV": 0.14, "top_and_bottom_have_opposite_spins": false}, "structure": {"cell": {"a": 8.618}, "sites": [["K", "8c", 0.25, 0.25, 0.25], ["U", "4a", 0, 0, 0], ["Pu", "4b", 0.5, 0.5, 0.5], ["O", "24e", 0.2419, 0, 0]], "relaxed_in": "r²SCAN+U (U = 1 eV on uranium and 1 eV on Pu)", "starting_structure": "a calculated one from the Alexandria database"}, "ground_state": {"method": "r²SCAN+U", "program": "dft", "energy_above_hull_meV_per_atom": 46, "magnetic_order": "ferromagnetic"}, "notes_on_the_results": {"notes": ["The highest energy at which K 3p holds most of the states is −12.65 eV, and the next band begins 7.65 eV above that.", "The remaining notes are on the crystal's structure and ground state.", "The ground state's moments on plutonium are the spins alone, without the orbital moments that spin–orbit coupling brings. The real moments on plutonium, and their order, may be quite different, or they may vanish.", "An order of the f orbitals strains the crystal by up to 0.6% and shifts atoms by up to 0.02 Å, which is averaged out in the structure that is given.", "The electrons with a U may settle in several states, and this is the lowest that a search found in this cell."]}, "run_times": {"this_property": ["r²SCAN+U single point with density of states (10 atoms, 5×5×5 k-mesh, 11×11×11 k-mesh for the density of states, spin-polarised): 32 s on 16 vCPUs (Intel Xeon)."]}}